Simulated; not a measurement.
{"formula": "AgCrZrS4", "space_group": "Cm", "property": "orbital make-up of the electronic states", "method": {"name": "r²SCAN, with Löwdin's projections of the states", "program": "our DFT code", "known_error": "In our tests on 61 crystals, our DFT code and VASP agreed within 0.05 eV on a centre and 1 point on a share nine times in ten, but another choice of orbitals often changes a share by 10 to 60% of itself, and typically moves a centre by 0.1 eV, or by 0.3 for an early metal's d and 0.7 for a metal's p."}, "notes": ["Our DFT code projects the states on free atoms' orbitals, made orthogonal by Löwdin's method, and our own script averages over energy, so counts and shares are approximate.", "A shell's centre is the mean energy of the middle 80% of its filled states, over all its element's atoms, and its marks are the means around their 10% and 90% points. Its count includes its share of the bonds, so a formally empty shell has one too.", "The shares of the highest filled and the lowest empty state are means over any states that are degenerate with them. Those within 0.3 eV can differ, since a flatter band nearby can outweigh that state.", "The rest of the states lies in shells that aren't named, such as most elements' outer s, or in no orbital, as between the atoms. Most metals' empty p shells aren't projected on, so their neighbours' counts and shares take in part of that weight.", "The remaining notes are on the crystal's structure and ground state.", "r²SCAN can choose the wrong magnetic order, or give one to a crystal that really has none."], "caution": "The crystal's structure or ground state is in some doubt; see the notes after the results.", "structure": {"cell": {"a": 14.326, "b": 3.622, "c": 6.151, "beta": 116.84}, "sites": [["Ag", "2a", 0, 0, 0], ["Cr", "2a", 0.2551, 0, 0.2887], ["Zr", "2a", 0.7476, 0, 0.7628], ["S", "2a", 0.1347, 0, 0.4777], ["S", "2a", 0.3605, 0, 0.0692], ["S", "2a", 0.6476, 0, 0.0212], ["S", "2a", 0.8624, 0, 0.5465]], "relaxed_in": "r²SCAN", "starting_structure": "a calculated one from the Materials Project"}, "values": {"filled_shells": {"Ag 4d": {"electrons_per_atom": 9.8, "centre_eV": -3.36, "lower_mark_eV": -4.6, "upper_mark_eV": -1.6}, "Cr 3d": {"electrons_per_atom": 4.7, "centre_eV": -2.3, "lower_mark_eV": -5.2, "upper_mark_eV": -0.8}, "Zr 4d": {"electrons_per_atom": 2.6, "centre_eV": null, "lower_mark_eV": null, "upper_mark_eV": -1.5}, "S 3p": {"electrons_per_atom": 4.7, "centre_eV": -2.99, "lower_mark_eV": -4.9, "upper_mark_eV": -0.9}}, "shares_within_0.3_eV_of_the_valence_band_top_percent": {"S 3p": 71, "Ag 4d": 16, "Cr 3d": 7, "Zr 4d": 4, "the rest": 3}, "shares_within_0.3_eV_of_the_conduction_band_bottom_percent": {"Zr 4d": 57, "S 3p": 16, "Cr 3d": 15, "Ag 4d": 1, "the rest": 10}, "shares_of_the_highest_filled_state_percent": {"S 3p": 71, "Ag 4d": 20, "Zr 4d": 5, "Cr 3d": 1, "the rest": 3}, "shares_of_the_lowest_empty_state_percent": {"Zr 4d": 65, "S 3p": 14, "Cr 3d": 8, "Ag 4d": 2, "the rest": 11}}, "ground_state": {"method": "r²SCAN", "program": "our DFT code", "energy_above_hull_meV_per_atom": 32, "magnetic_order": "antiferromagnetic"}, "notes_on_the_results": {"notes": ["Part of Zr 4d lies far down, among the s bands, which pull its lower mark down to −10.7 eV, and can pull its centre too, which comes out at −3.90 eV, so neither is given as a value.", "Energies are from the valence-band top, and states are counted down to −12 eV, or −17 for Cr 3d, Zr 4d and S 3p. A shell may have gaps between its marks, so its centre is a mean and needn't be a level. Weight in a distant band can pull a mark far out, and the centre too.", "The remaining notes are on the crystal's structure and ground state.", "Another structure of this formula, one from the Materials Project in space group Imma, lies 26 meV per atom below the crystal.", "Without a U, the gap in r²SCAN of a compound with moments on an open d shell can be several times too narrow."]}, "run_times": {"this_property": ["Our DFT code, r²SCAN single point with density of states (14 atoms, 7×7×7 k-mesh, 16×16×16 k-mesh for the density of states, spin-polarised): 5.5 min on 16 vCPUs (AMD EPYC)."]}}